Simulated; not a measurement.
{"formula": "Ti2Rh4Zn3", "space_group": "P-3m1", "property": "Bader charges", "method": {"name": "r²SCAN, with Bader's analysis of the density", "program": "our DFT code", "known_error": "In our tests on over 100 crystals, our DFT code's and VASP's mean charges of an element differed by 0.01 e in the median, and by about 0.3 e at most, in perchlorates, where our DFT code's match a calculation with all the electrons."}, "notes": ["Sites are numbered by element in the order of the structure's list, and are given only where an element's atoms differ by 0.05 e or more.", "A Bader charge is not an oxidation state: in a salt it's usually smaller, and in an alloy it also counts how the atoms share the space.", "Our own script averages the atoms' charges, and gives any maximum of the density on a bond between two like atoms of a non-metal or metalloid to those atoms.", "Electrons between the atoms, as in an electride, count as an atom's unless the density has a maximum there."], "values": {"mean_charges_e": {"Ti": 1.51, "Rh": -0.9, "Zn": 0.2}, "charges_of_unlike_sites_e": {"Zn1": 0.29, "Zn2": 0.15}, "mean_basin_volumes_Å3": {"Ti": 9.2, "Rh": 17.7, "Zn": 12.0}}, "structure": {"cell": {"a": 4.234, "c": 8.065}, "sites": [["Ti", "2d", "1/3", "2/3", 0.2161], ["Rh", "2c", 0, 0, 0.3265], ["Rh", "2d", "1/3", "2/3", 0.891], ["Zn", "1a", 0, 0, 0], ["Zn", "2d", "1/3", "2/3", 0.5577]], "relaxed_in": "r²SCAN", "starting_structure": "a calculated one from the Alexandria database"}, "ground_state": {"method": "r²SCAN", "program": "our DFT code", "energy_above_hull_meV_per_atom": 71, "magnetic_order": "none"}, "run_times": {"this_property": ["Our DFT code, r²SCAN single point with Bader charges (9 atoms, 882 k-points): 35 s on 4 vCPUs (Intel Xeon)."]}}